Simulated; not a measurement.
{"formula": "TlBaVF6", "space_group": "P3m1", "property": "refractive index and optical absorption", "method": {"name": "r²SCAN+U by independent particles, moved to HSE06's gap, without excitons, local fields, phonons or spin–orbit coupling", "program": "dft", "known_error": "We have no test on magnets, and in our tests on 54 other crystals with direct gaps over 1.2 eV, it missed the refractive index measured below the gap by 3% on average."}, "notes": ["In a magnet one shift for all transitions is crude, and those within an ion's own shell, which colour many such crystals, are missing. If p, d or f levels of Tl form a band edge, spin–orbit coupling mixes them, which can brighten a weak or forbidden transition, though not one that parity forbids, and can shrink the spread between polarisations.", "The onsets share the error of HSE06's gap. In our tests on 44 magnetic insulators of 3d metals, HSE06 missed the measured gap, mostly an edge of absorption, by 0.7 eV on average, and was usually too wide.", "The remaining notes are on the crystal's structure and ground state.", "In our tests on five chlorides and bromides, the gap in r²SCAN with a U was up to 1.5 eV too narrow. We have tested no fluoride, whose gap may be several eV too narrow.", "r²SCAN+U can choose the wrong magnetic order, or give one to a crystal that really has none."], "caution": "The crystal's structure or ground state is in some doubt; see the notes after the results.", "values": {"refractive_index_at_long_wavelengths": 1.68, "electronic_permittivity": 2.81, "refractive_index_at_589_nm": 1.69, "refractive_index_at_589_nm_by_polarisation": {"across c": 1.7, "along c": 1.67}, "birefringence_at_long_wavelengths": 0.028, "birefringence_at_589_nm": 0.029, "abbe_number": 56, "onset_of_direct_absorption_at_1_per_μm_eV": 5.5, "onset_above_band_gap_eV": 1.88, "onset_of_direct_absorption_at_10_per_μm_eV": 7.37, "direct_absorption_at_589_nm_per_μm": 0, "efficiency_of_an_ideal_solar_cell_0.5_μm_thick_by_direct_absorption_percent": 0.1}, "structure": {"cell": {"a": 5.815, "c": 4.604}, "sites": [["Tl", "1a", 0, 0, 0], ["Ba", "1b", "1/3", "2/3", 0.4405], ["V", "1c", "2/3", "1/3", 0.7432], ["F", "3d", 0.4988, 0.5012, 0.9566], ["F", "3d", 0.8249, 0.1751, 0.5027]], "relaxed_in": "r²SCAN+U (U = 1 eV on V)", "starting_structure": "a calculated one from the Alexandria database"}, "ground_state": {"method": "r²SCAN+U", "program": "dft", "energy_above_hull_meV_per_atom": 0, "magnetic_order": "ferromagnetic", "kind_of_order_is_decided_in_this_method": false}, "notes_on_the_results": {"notes": ["Every transition is moved up by 1.77 eV, which makes the least direct gap 3.69 eV, as in HSE06. The band gap in HSE06 is 3.63 eV, and without phonons nothing is absorbed between the two.", "The transition across r²SCAN+U's least direct gap, at M, is forbidden or nearly so: its Kane energy 2|p|²/m is under 0.01 eV. No transition at that point up to 3.0 eV higher has a mean Kane energy of 1 eV.", "Direct absorption that is under 1 per μm, but can still matter in a thick piece, begins at the least direct gap of 3.69 eV.", "Some polarisation reaches 1 per μm at 5.49 eV, and at 5.70 eV all of them do, a spread of 0.21 eV. By axis, it is first reached at 5.49 eV across c and 5.70 eV along c. In between, the strongest absorption falls back to 1.2 per μm, at 5.70 eV.", "Up to 11 eV, the mean ε₂, smoothed by 0.1 eV, has peaks of 1.9 at 7.8 eV and 4.1 at 8.5 eV.", "The remaining notes are on the crystal's structure and ground state.", "The magnetic order is undecided, since the lowest states are too close to rank with confidence."]}, "run_times": {"this_property": ["HSE06 single point with band energies (9 atoms, 60 k-points, bands at 3 k-points, spin-polarised): 32 s on 16 vCPUs (AMD EPYC).", "r²SCAN+U single point with independent-particle optics (9 atoms, 384 k-points, 79 bands, k·p interpolation between the k-points, spin-polarised): 87 s on 4 vCPUs (Intel Xeon).", "r²SCAN+U single point with independent-particle optics (9 atoms, 384 k-points, 1 k-point for the optics, 24 empty bands, spin-polarised): 66 s on 4 vCPUs (Intel Xeon).", "Together these used 19 vCPU-minutes."]}}